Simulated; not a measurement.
{"formula": "MgZnSe2", "space_group": "P-4m2", "property": "a dopant's or impurity's charge states, levels and formation energy", "of": {"defect": "Ba on Zn's site"}, "series": ["Guests on Zn's site in MgZnSe2 (P-4m2)", "Ba on Zn's site in different crystals"], "results": {"r²SCAN+rVV10": {"method": {"name": "r²SCAN+rVV10 supercell at one k-point, searched from several starting structures in PBEsol, corrected for its size, and set against HSE06's band edges, with the energies of the states that are stable or nearly so from a larger supercell of 96 atoms", "program": "VASP 6.6.1 for the supercells and the alignment of the band edges, and our DFT code for the host's permittivities, gap in HSE06 and competing phases, with our own scripts for the search, the relaxations and the size correction", "known_error": "As it's run here, against 16 measured levels of s and p elements on a site (12 in Si or Ge), this method was 0.09 eV off on average, or 7% of the gap (34% at worst), where guessing mid-gap is 31% off. That passed our mark. It gave no value for 2 more. The tests of the method as it's run here weren't blind: the calculation, and our rules for which values count, were refined after results on those cases had been seen, though nothing was fitted to them. Localised holes have come out as much as 0.8 eV too deep, which for Zn in Ga₂O₃ was 108% of the measured depth. Formation energies were checked only for 8 interstitial 3d metals in Si, and were 0.43 eV (16%) from measured ones on average, and mostly too low.", "formation_energies": "They are VASP's, all shifted by under 0.01 eV, which is our DFT code's difference from it on single points at a charge of 0, each with its own elements. That is because VASP's PAW files here are lighter."}, "values": {"host_band_gap_in_HSE06_eV": 2.94, "stable_charges": [1, 0], "further_charges_may_be_stable": true, "transition_levels": [{"charges": "+1/0", "rests_on": "the carrier's orbital in the distorted cell without it, which avoids self-interaction", "above_valence_band_eV": 0.32, "below_conduction_band_eV": 2.62, "kind": "hole localised at the defect"}], "formation_energy_with_fermi_level_at_valence_band_top_eV": {"+1": 1.41, "0": 1.73}, "formation_energy_with_fermi_level_in_mid_gap_eV": 1.73, "growth_for_these_energies": {"favours_the_defect": "most", "chemical_potentials_from_elements_at_0_K_eV": {"Ba": -3.17, "Zn": 0.0}, "in_equilibrium_with": ["the phases into which the crystal would decompose, in its place", "solid ZnSe from the Materials Project", "solid Ba₂ZnSe₃ from the Materials Project"]}, "unpaired_electrons": {"+1": 1, "0": 0}, "capture_of_a_carrier": {"charge_before": 1, "captures": "electron", "zero_phonon_line_eV": 2.62, "relaxation_energy_eV": 0.4, "mean_phonon_energy_meV": 25, "huang_rhys_factor": null, "classical_barrier_to_nonradiative_capture_eV": 3.05, "emission_peak_if_radiative_eV": 2.22, "emission_width_at_300_K_eV": 0.35}}, "bader_charges": {"method": "Bader's partition of r²SCAN+rVV10's density in our DFT code, on VASP's structures and spins, in units of e. They are usually much smaller than formal charges.", "by_the_cell's_charge": {"0": {"guest": 1.43, "atom_that_it_replaces": 0.85, "nearest_neighbours": [{"element": "Se", "count": 4, "mean_charge": -1.38, "in_the_perfect_crystal": -1.25}]}}}, "second_code": {"method": "Our DFT code repeated the stable states in r²SCAN+rVV10 as single points on VASP's structures and spins, with its own PAW files and its own energies of the elements. It then searched each for a lower electronic state, with the spin free and the atoms held. The structures, the band edges, any change in a larger supercell and any hydrogen-like estimate are taken from the first calculation, so those aren't checked. For a localised carrier only the closed shell at its structure was repeated, since its energy is taken from that.", "levels_above_valence_band": {"(+1/0)": {"VASP_eV": 0.32, "dft_eV": 0.32, "difference_as_percent_of_the_gap": 0.0}}, "formation_energy_from_the_elements_in_mid_gap": {"VASP_eV": -1.45, "dft_eV": -1.44, "difference_as_percent": 0.2}, "search_by_charge": {"0": "It found no state more than 0.05 eV lower."}}}, "HSE06": {"method": {"name": "HSE06 supercell at one k-point, with the atoms relaxed from where r²SCAN+rVV10 left them after a search in PBEsol, and corrected for its size, with r²SCAN+rVV10's changes of energy in a larger supercell of 96 atoms", "program": "Our DFT code, after the semilocal runs in VASP 6.6.1, with our own scripts for the search, the relaxations and the size correction", "known_error": "As it's run here, against 18 measured levels of s and p elements on a site (13 in Si or Ge), this method was 0.08 eV off on average, or 9% of the gap (36% at worst), and mostly too high, where guessing mid-gap is 32% off. That passed our mark. The tests of the method as it's run here weren't blind: the calculation, and our rules for which values count, were refined after results on those cases had been seen, though nothing was fitted to them. It usually binds a localised hole less deeply than the study in r²SCAN does."}, "values": {"stable_charges": null, "transition_levels": null}}, "DD-RSH-CAM": {"method": {"name": "DD-RSH-CAM supercell at one k-point, with the atoms relaxed from where r²SCAN+rVV10 left them after a search in PBEsol, and corrected for its size, with r²SCAN+rVV10's changes of energy in a larger supercell of 96 atoms", "program": "Our DFT code, after the semilocal runs in VASP 6.6.1, with our own scripts for the search, the relaxations and the size correction", "known_error": "As it's run here, against 16 measured levels of s and p elements on a site (13 in Si or Ge), this method was 0.10 eV off on average, or 10% of the gap (42% at worst), and mostly too high, where guessing mid-gap is 31% off. That passed our mark. It gave no value for 2 more. The tests of the method as it's run here weren't blind: the calculation, and our rules for which values count, were refined after results on those cases had been seen, though nothing was fitted to them. Localised holes have come out over 1 eV too deep, which for Li in MgO is over 150% of the measured depth."}, "values": {"host_band_gap_eV": 3.75, "stable_charges": null, "transition_levels": [{"charges": "+2/0", "above_valence_band_eV": null, "below_conduction_band_eV": null}]}}}, "agreement": "This defect has settled charges or levels only in r²SCAN+rVV10, so no other functional confirms them.", "formation_energy_from_the_elements_in_mid_gap": {"about": "The guest comes from its element at 0 K, and any atom that it replaces returns to its own, so no compound limits their chemical potentials. The Fermi level is in the middle of HSE06's gap, and each method has its own lowest charge there. The elements have r²SCAN's structures and magnetic orders in each method, but for weak moments and moves worth under 0.05 eV, and any change that r²SCAN found in a larger supercell is added in each. Unless it's noted otherwise, the r²SCAN and rev-vdW-DF2 values are VASP's, shifted by our DFT code's difference from it on single points in r²SCAN. The HSE06 value comes from the same code and supercells as its levels, with no dispersion forces. The rev-vdW-DF2 value comes from single points in VASP on r²SCAN's structures and spins, at each charge within 0.5 eV of the lowest in r²SCAN. HSE06's and rev-vdW-DF2's formation energies haven't been checked against measurements.", "r²SCAN+rVV10": {"program": "VASP, shifted towards our DFT code", "charge": 0, "energy_eV": -1.44}, "HSE06": {"no_value": "It isn't settled in this method."}, "rev-vdW-DF2": {"program": "VASP, shifted towards our DFT code", "charge": 0, "energy_eV": -1.08}, "agreement": {"on_the_sign": "they agree", "spread_eV": 0.36, "spread_as_percent_of_the_mean_size": 29}}, "explaining_quantities": {"about": "These are for the first supercell, and the charges that came out stable, except those whose energy is only an estimate. Each functional relaxes from the last one's structure, and stops once it's predicted to gain under 8 meV more (16 in r²SCAN, after its first step), so distances may be a few hundredths of an Å off its own minimum, or still the last one's. One k-point can split bonds that should be equal, by as much as 6% for a soft centre in a narrow gap, and so a splitting of that size doesn't show a real distortion. A guest's move off its site may be false too. Orbitals are Kohn–Sham ones at the supercell's one k-point, which misses the band edges, and count from that functional's own valence-band top with no correction for the cell's charge, so they aren't transition levels. The nearest atoms needn't all be bonded.", "host_band_edges_on_r²SCAN+rVV10's_structure_with_the_mean_potentials_aligned": {"r²SCAN+rVV10": {"valence_band_top_eV": 0.0, "conduction_band_bottom_eV": 2.42}, "HSE06": {"valence_band_top_eV": -0.35, "conduction_band_bottom_eV": 2.6}}, "host_static_permittivity_in_r²SCAN_principal_values": [7.8, 8.1, 8.1], "r²SCAN+rVV10": {"moments_and_shares": "within VASP's atomic spheres", "nearest_atoms_of_the_replaced_atom_Å": {"Se": [2.47, 2.47, 2.47, 2.47]}, "by_charge": {"+1": {"nearest_atoms_Å": {"Se": [3.04, 3.04, 3.05, 3.06]}, "guest_off_its_site_Å": 0.44, "largest_move_of_a_host_atom_Å": 1.02, "percent_of_the_trapped_carrier_on_the_guest": 4}, "0": {"no_atom_moved_in_this_functional": true, "nearest_atoms_Å": {"Se": [3.02, 3.02, 3.02, 3.04]}, "guest_off_its_site_Å": 0.02, "largest_move_of_a_host_atom_Å": 0.58, "the_cell's_moment_μB": 0, "highest_filled_orbital": {"eV": -0.06, "percent_on_the_guest": 3}, "lowest_empty_orbital": {"eV": 3.42, "percent_on_the_guest": 1}}}}, "HSE06": {"moments_and_shares": "Hirshfeld's and Voronoi's, in our DFT code", "nearest_atoms_of_the_replaced_atom_Å": {"Se": [2.47, 2.47, 2.47, 2.47]}, "by_charge": {"+2": {"is_settled": false, "nearest_atoms_Å": {"Se": [3.02, 3.02, 3.03, 3.23, 3.41, 3.44], "Zn": [3.43], "Mg": [3.55, 3.56]}, "guest_off_its_site_Å": 1.52, "largest_move_of_a_host_atom_Å": 1.22, "the_cell's_moment_μB": 0, "highest_filled_orbital": {"eV": 0.02, "percent_on_the_guest": 5}, "lowest_empty_orbital": {"eV": 2.87, "percent_on_the_guest": 1}}, "0": {"is_settled": false, "nearest_atoms_Å": {"Se": [2.99, 2.99, 2.99, 3.01]}, "guest_off_its_site_Å": 0.02, "largest_move_of_a_host_atom_Å": 0.54, "the_cell's_moment_μB": 0, "highest_filled_orbital": {"eV": -0.1, "percent_on_the_guest": 4}, "lowest_empty_orbital": {"eV": 4.02, "percent_on_the_guest": 1}}}}, "DD-RSH-CAM": {"moments_and_shares": "Hirshfeld's and Voronoi's, in our DFT code", "nearest_atoms_of_the_replaced_atom_Å": {"Se": [2.48, 2.48, 2.48, 2.48]}, "by_charge": {"+2": {"is_settled": false, "nearest_atoms_Å": {"Se": [2.97, 2.99, 3.06, 3.25, 3.42, 3.43], "Zn": [3.46], "Mg": [3.53, 3.53]}, "guest_off_its_site_Å": 1.53, "largest_move_of_a_host_atom_Å": 1.2, "the_cell's_moment_μB": 0, "highest_filled_orbital": {"eV": 0.02, "percent_on_the_guest": 5}, "lowest_empty_orbital": {"eV": 3.6, "percent_on_the_guest": 1}}, "0": {"is_settled": false, "nearest_atoms_Å": {"Se": [3.01, 3.01, 3.01, 3.02]}, "guest_off_its_site_Å": 0.02, "largest_move_of_a_host_atom_Å": 0.55, "the_cell's_moment_μB": 0, "highest_filled_orbital": {"eV": -0.07, "percent_on_the_guest": 4}, "lowest_empty_orbital": {"eV": 4.82, "percent_on_the_guest": 2}}}}}, "structure": {"host": {"relaxed_in": "r²SCAN+rVV10", "relaxed_by": "our DFT code", "cell": {"a": 4.081, "c": 5.816}, "sites": [["Mg", "1a", 0, 0, 0], ["Zn", "1c", 0.5, 0.5, 0.5], ["Se", "2g", 0, 0.5, 0.2628]], "starting_structure": "an ordered model of a disordered alloy, made by putting other elements into a structure from the Materials Project or the Crystallography Open Database and relaxing it with the learned potential PET-OMat"}, "defect_in_r²SCAN+rVV10": {"supercell_vectors_Å": [[-4.081, -8.161, -5.816], [4.081, -8.161, 5.816], [-8.161, 4.081, 5.816]], "the_16_nearest_atoms_from_the_guest_by_charge_Å": {"+1": [["Se", -2.35, -0.38, -1.89], ["Se", 0.01, 2.55, 1.65], ["Se", 0.03, -2.72, 1.38], ["Se", 2.38, -0.39, -1.88], ["Zn", 0.01, 3.89, -0.41], ["Mg", 2.18, 1.87, 2.9], ["Mg", -2.2, 1.89, 2.88], ["Zn", 4.14, -0.34, -0.19], ["Zn", -4.17, -0.4, -0.3], ["Mg", -2.06, -2.46, 2.77], ["Mg", -2.08, 1.66, -3.31], ["Mg", 2.13, -2.51, 2.7], ["Mg", 2.13, 1.67, -3.29], ["Se", -3.97, 1.63, 1.09], ["Se", -2.02, 3.6, -1.63], ["Zn", 0.11, -4.5, -0.22]], "0": [["Se", 0.0, -2.44, 1.78], ["Se", 0.01, 2.47, 1.75], ["Se", -2.49, 0.0, -1.72], ["Se", 2.51, 0.02, -1.71], ["Zn", 0.04, -4.11, 0.03], ["Zn", -0.03, 4.14, 0.01], ["Zn", 4.2, 0.06, 0.05], ["Zn", -4.23, -0.03, -0.06], ["Mg", 2.12, -2.09, -3.02], ["Mg", 2.12, 2.12, -3.03], ["Mg", -2.12, -2.09, 3.06], ["Mg", 2.13, -2.13, 3.03], ["Mg", -2.15, 2.09, -3.05], ["Mg", -2.18, -2.09, -3.03], ["Mg", -2.13, 2.17, 3.03], ["Mg", 2.11, 2.19, 3.05]]}}}, "notes": {"on all the methods": ["Charges from +4 to −2 were calculated, in a supercell of 48 atoms whose images lie 10.8 Å apart. There, at one mean-value k-point, away from Γ, VASP relaxed 62 defect structures with PBEsol, and then, with r²SCAN+rVV10, the best at each charge that the defect held. A relaxation stops, often at its first step in the second functional, once it is predicted to gain under 4 meV more in the first or 8 meV in the second (16 after its first step), and that gain is counted. One that runs out of steps may have up to 50 meV left. The size correction (after Kumagai and Oba) uses a static permittivity of 7.8 to 8.1 by axis. Of the structures in PBEsol, 28 began from random distortions, at charges of +2, +1 and 0, and 14 of these came to no usable end. Where PBEsol left other forms near the best there, the lowest few were relaxed in r²SCAN+rVV10 too. Last, eight in PBEsol began from the best structure of a nearby charge. That stage found no clearly lower state that is counted. Since the first supercell's size can decide between close structures, one more of them, at a charge of 0, was relaxed in r²SCAN+rVV10 in a larger one too. No clearly lower state came of that.", "An electron that might trap itself beside it wasn't sought.", "Every value leaves out spin–orbit coupling, which in r²SCAN+rVV10 narrows the host's gap by 0.12 eV (5%).", "The host was relaxed with its symmetry kept. On a coarser k-mesh that both codes took, VASP's gap with the supercell's PAW files differs from our DFT code's in HSE06 by −0.015 eV (−0.5%), and in DD-RSH-CAM by −0.023 eV (−0.6%).", "DD-RSH-CAM's share of exact exchange comes from the electronic permittivity in r²SCAN, and wasn't made self-consistent. Fitted to the screening in the random-phase approximation on r²SCAN's bands, its inverse range is 1.19 Å⁻¹.", "The search can still miss a lower structure. In 91 settled defects of a random sample, twelve further random starting structures at each charge that they held lowered the least energy at some Fermi level by over 0.1 eV in 11, in r²SCAN's first supercell. The median of those falls was 0.4 eV (17% of the gap), and the largest 1.9 eV. Counting unstable charges too, 27 of 424 states fell by over 0.1 eV. This record's values include no such further random structures.", "To scale any error here, 0.1 eV is 3.4% of this crystal's gap in HSE06. The tests and other runs of ours that the methods' notes cite mostly used earlier builds of the programs."], "on r²SCAN+rVV10": ["Aligned by the mean electrostatic potential, HSE06's valence-band top lies 0.35 eV below r²SCAN+rVV10's, and its conduction-band bottom 0.18 eV above r²SCAN+rVV10's, whose gap is 2.42 eV with the supercell's settings. Unless it is said below, a deep level stays put while those edges move, so its depth changes by that edge's shift.", "With r²SCAN+rVV10, VASP also relaxed the states that are stable or nearly so in a larger supercell, of 96 atoms whose images lie 14.2 Å apart, and corrected them likewise. That changed their energies by +0.07 eV at +1 with the hole trapped and +0.04 eV at 0. The results include those changes, while the structures and the relaxation that follows a capture are the first cell's. Any other charge takes the change of the nearest one that was repeated without a trapped carrier. Counting from the valence-band top, the first cell alone gave (+1/0) at 0.35 eV.", "At the level (+1/0) the hole is localised on a pair of Se that were 3.75 Å apart. Its energy is taken from the orbital that it empties, in the distorted cell with that orbital filled, since r²SCAN would spread it out, and moves with the valence-band top from r²SCAN to HSE06.", "At a charge of 0, it has 4 Se at 3.03 Å, where Zn had 4 Se at 2.46 Å. At a charge of +1 the defect has the localised hole. It is shared by two Se, which close from 3.75 to 3.32 Å and hold 45% and 20% of its orbital.", "At a charge of +2 it or the atoms near it can rearrange, but the best such structure that was found misses being stable by 0.39 eV where it comes nearest: it has 6 Se at 3.03 to 3.45 Å, 1 Zn at 3.42 Å and 2 Mg at 3.56 Å, where Zn had 4 Se at 2.46 Å, and lies 1.5 Å off the site, and 2 Se atoms have moved 1.2 Å off their sites, and two Se have formed a bond of 2.41 Å.", "These energies put the crystal 29 meV per atom above its competing phases of other formulas, which is within the functional's error, so it is taken as level with them, which narrows the chemical potentials' range or fixes them.", "At a charge of +1 the defect can capture an electron from the conduction-band bottom, which frees 2.62 eV. The atoms then move, by 7.8 amu^½ Å in mass-weighted distance, and give 0.40 eV to phonons, so the emission peaks at 2.22 eV. Of that relaxation, 0.11 eV is the correction for the cell's size, mostly for the ions' polarisation beyond it. The motion and its forces are only those within the cell. By the forces that set off that motion, the phonons' mean energy is 25 meV. That makes the band 0.24 eV wide at half its height in the cold, and 0.35 eV at 300 K. The two states' parabolas cross 3.1 eV up, which is the classical barrier to capture without light. Any error in HSE06's gap passes into these energies. Stiff modes rule the phonons' mean energy, and far softer ones the atoms' motion, so that Huang–Rhys factor can't be trusted. In our tests of an earlier version of this method in GaN, emission peaks were 0.15 to 0.9 eV too low, or 4 to 26% of its gap.", "At a charge of +2 the search's last stage found a form 0.4 eV lower in PBEsol. It isn't counted, since it moved atoms too far out for this cell, may have distorted the crystal as a whole, or didn't settle in r²SCAN+rVV10, so such a state isn't ruled out, and the energy and levels at that charge may be off by as much.", "These numbers aren't settled, and are only for information. With the Fermi level at the valence-band top, the formation energy came out at 1.80 eV at a charge of +2.", "The supercell's shape and volume were held, and the strain around this Ba reaches its images, so the formation energies may be too high or too low.", "HSE06 often makes so wide a gap too narrow, by a few tenths of an eV or, in the widest, by over 2 eV, so levels may lie further from one edge or both than is given, and one just inside the true gap may be missed. The edges' error also passes into the formation energies of charged states, and of those with a shallow or localised carrier.", "The chemical potentials rest on energies at 0 K in r²SCAN+rVV10, by our DFT code, of the elements, the host and any competing phases, each relaxed within its symmetry and searched for lower magnetic states in small cells. Those phases were picked from lists of known and predicted crystals by earlier calculations and learned potentials' estimates, so one may have been missed. Unmeasured cells that seem to be only the host with a little of the guest weren't counted.", "The formation energy depends only on the difference between the two chemical potentials, and other pairs may give the same.", "Only the nearest neighbours are listed, so longer bonds may be left out."], "on HSE06": ["Our DFT code then relaxed the perfect cell and six of the defect's structures in HSE06, on the same lattice but without dispersion forces. The perfect cell's atoms moved by up to 0.01 Å, which gained 0.00 eV, and the defect's structures were given the same moves beforehand. The valence-band top and the gap of 2.94 eV are HSE06's by our DFT code for the crystal's own cell, whose atoms were relaxed likewise, but on a k-mesh and with its symmetry kept. That hardly changed the gap.", "At each structure's end our DFT code searched for a lower electronic state, with the net spin free. The atoms were held in that search, so it can miss a state that is lower only once they have moved. For the states that count it found none more than 0.03 eV lower.", "With r²SCAN+rVV10, VASP also relaxed the states that are stable or nearly so in a larger supercell, of 96 atoms whose images lie 14.2 Å apart, and corrected them likewise. That changed their energies by +0.07 eV at +1 and +0.04 eV at 0. HSE06 wasn't run in that cell, and its energies at those charges are given the same changes. Any other charge takes the change of the nearest one that was repeated without a trapped carrier. Where its own hole is spread and not trapped, that state takes the change of the one without it.", "Its levels in HSE06 aren't settled, since the study in r²SCAN, with self-interaction taken out, traps a hole on it, and the hybrid binds it less than that study does, and by under 0.6 eV if at all, starting from a structure from that study.", "Counting from the valence-band top, the study from r²SCAN+rVV10's energies, in the same gap, has (+1/0) at 0.32 eV. That study's energy at a charge of +1 isn't plain r²SCAN's, whose self-interaction tends to spread a carrier. The trapped hole's energy is taken from its orbital, as calculated in the same structure without that carrier.", "These further numbers aren't settled. By HSE06's own states, at +4, +3, +2, +1 and 0, the metastable (+1/0) lies 0.04 eV above the valence-band top, and (+2/0) lies 0.07 eV above the valence-band top. The energy of so spread a hole depends on the cell. At its one k-point, the perfect crystal's highest filled level lies 0.26 eV below the valence-band top, and the hole gains up to 0.11 eV by exchange with itself."], "on DD-RSH-CAM": ["Our DFT code then relaxed the perfect cell and six of the defect's structures in DD-RSH-CAM, on the same lattice but without dispersion forces. The perfect cell's atoms moved by up to 0.02 Å, which gained 0.04 eV, and the defect's structures were given the same moves beforehand. The valence-band top and the gap of 3.75 eV are DD-RSH-CAM's by our DFT code for the crystal's own cell, whose atoms were relaxed likewise, but on a k-mesh and with its symmetry kept. That widened the gap by 0.01 eV. DD-RSH-CAM's share of exact exchange falls from 100% at short range to 19% at long range, which is the inverse of the crystal's electronic permittivity, and is half way between at 0.4 Å.", "This hybrid lacks a form that a semilocal search found. At a charge of +2 a lower form was found that couldn't be counted, so its energy and levels aren't settled.", "At each structure's end our DFT code searched for a lower electronic state, with the net spin free. The atoms were held in that search, so it can miss a state that is lower only once they have moved. For the states that count it found none more than 0.03 eV lower.", "With r²SCAN+rVV10, VASP also relaxed the states that are stable or nearly so in a larger supercell, of 96 atoms whose images lie 14.2 Å apart, and corrected them likewise. That changed their energies by +0.07 eV at +1 and +0.04 eV at 0. DD-RSH-CAM wasn't run in that cell, and its energies at those charges are given the same changes. Any other charge takes the change of the nearest one that was repeated without a trapped carrier. Where its own hole is spread and not trapped, that state takes the change of the one without it.", "As the Fermi level rises through the gap, the defect's charge seems to go from +2 to 0. (+2/0) isn't settled, and came out 0.45 eV above the valence-band top and 3.31 eV below the conduction-band bottom. It takes more than one electron at once, but there the charge +1 lies 0.05 eV higher, so near that a negative U isn't shown. No negative state was found to be stable in the gap.", "Counting from the valence-band top, the study from r²SCAN+rVV10's energies, in HSE06's gap of 2.9 eV, has (+1/0) at 0.32 eV. That puts (+1/0) 2.62 eV below HSE06's conduction-band bottom. That study's energy at a charge of +1 isn't plain r²SCAN's, whose self-interaction tends to spread a carrier. The trapped hole's energy is taken from its orbital, as calculated in the same structure without that carrier.", "At a charge of 0, it has 4 Se at 3.01 Å, where Zn had 4 Se at 2.47 Å. At a charge of +2, it has 6 Se at 2.97 to 3.43 Å, 1 Zn at 3.46 Å and 2 Mg at 3.53 Å, where Zn had 4 Se at 2.47 Å, and lies 1.5 Å off the site, and 2 Se atoms have moved 1.2 Å off their sites, and two Se have formed a bond of 2.37 Å.", "The defect's own relaxation in DD-RSH-CAM gained 0.09 eV at +4, 0.06 eV at +3, 0.04 eV at +2, 0.08 eV at +1 and 0.01 eV at 0. With self-interaction taken out, the study in r²SCAN traps a hole 0.32 eV from the valence-band top, at a charge of +1. Methods can differ by half an eV or more on such a carrier, even on one structure.", "The following capture's numbers are only for information, and aren't settled, since one of its two states isn't counted as stable. At a charge of +2 the defect can capture an electron from the conduction-band bottom, which frees 3.26 eV. The atoms then move, by 26.7 amu^½ Å in mass-weighted distance, and give 2.39 eV to phonons, so the emission peaks at 0.86 eV. Of that relaxation, 0.06 eV is the correction for the cell's size, mostly for the ions' polarisation beyond it. The motion and its forces are only those within the cell. By the forces that set off that motion, the phonons' mean energy is 17 meV, and so the Huang–Rhys factor is 139. That makes the band 0.48 eV wide at half its height in the cold, and 0.84 eV at 300 K. The two states' parabolas cross 0.08 eV up, which is the classical barrier to capture without light. Any error in DD-RSH-CAM's gap passes into these energies. This capture is at the level (+2/+1), 0.49 eV above the valence-band top and 3.26 eV below the conduction-band bottom. That isn't among the levels above, since the state at a charge of +1 misses being stable by 0.05 eV where it comes nearest. In that state, with one unpaired electron and 71% of the atoms' spin on two Se, it has 4 Se at 3.02 to 3.06 Å, where Zn had 4 Se at 2.47 Å, and lies 0.8 Å off the site, and one Se atom has moved 1.1 Å away from the defect's site.", "At a charge of +2 the search's last stage found a form 0.4 eV lower in PBEsol. It isn't counted, since it moved atoms too far out for this cell, may have distorted the crystal as a whole, or didn't settle in r²SCAN+rVV10, so such a state isn't ruled out, and the energy and levels at that charge may be off by as much.", "This Ba has no valence electron left to give once the defect's charge is 0, so at +2 the further holes are on the host's atoms.", "Only the nearest neighbours are listed, so longer bonds may be left out."]}, "run_times": ["HSE06 single point, with a search for lower states, in our DFT code (48 atoms): 129 s on 8 vCPUs (AMD EPYC).", "HSE06 relaxation, with a search for lower states, in our DFT code, 7 runs (48 atoms): 86 to 472 s each on 8 vCPUs (AMD EPYC, Intel Xeon).", "HSE06 band edges of the host in our DFT code (4 atoms): 5 s on 16 vCPUs (AMD EPYC).", "HSE06 relaxation of the host's own cell in our DFT code (4 atoms): 27 s on 8 vCPUs (Intel Xeon).", "HSE06 band edges of the host in our DFT code (4 atoms): 19 s on 8 vCPUs (Intel Xeon).", "DD-RSH-CAM single point, with a search for lower states, in our DFT code, 2 runs (48 atoms): 221 to 255 s each on 8 vCPUs (AMD EPYC).", "DD-RSH-CAM relaxation, with a search for lower states, in our DFT code, 8 runs (48 atoms): 173 to 879 s each on 8 vCPUs (AMD EPYC, Intel Xeon).", "DD-RSH-CAM band edges of the host in our DFT code (4 atoms): 6 s on 16 vCPUs (AMD EPYC).", "DD-RSH-CAM relaxation of the host's own cell in our DFT code (4 atoms): 16 s on 8 vCPUs (Intel Xeon).", "DD-RSH-CAM band edges of the host in our DFT code (4 atoms): 14 s on 8 vCPUs (Intel Xeon).", "r²SCAN+rVV10 single point, with a search for lower states, in our DFT code, 3 runs (48 atoms): 40 to 59 s each on 8 vCPUs (AMD EPYC).", "r²SCAN+rVV10 single point of a reference in our DFT code, 2 runs (1 to 2 atoms): 4 to 5 s each on 8 vCPUs (AMD EPYC, Intel Xeon)."]}